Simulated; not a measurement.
{"material": "perovskite SrTiO₃ with 1 La for Sr and 1 N for O in 8 formula units, in the lowest arrangement found, stress-free", "wanted": "its permittivity, soft modes and gap, as a capacitor's dielectric", "series": ["perovskite SrTiO₃ with n times 1 La for Sr and 1 N for O, in the lowest arrangement found, stress-free: the share changes", "perovskite SrTiO₃ with 1 La for Sr in 8 formula units, made neutral, in the lowest arrangement found, stress-free: what makes it neutral changes", "perovskite ATiO₃ with 1 La for A and 1 N for O in 8 formula units, in the lowest arrangement found, stress-free: A changes", "perovskite SrMO₃ with 1 La for Sr and 1 N for O in 8 formula units, in the lowest arrangement found, stress-free: M changes"], "method": "Plane-wave PAW DFT in VASP 6.6.1 (a patched build, r10), at 0 K and without spin, in a neutral periodic cell, Sr₇LaTi₈O₂₃N. It has a cutoff of 600 eV, mostly the GW potentials, a correction for Pulay stress, and 8 k-points, moved a quarter of a step off Γ. The learned potential PET-MAD relaxed all 2 distinct arrangements of the added and missing atoms. It then searched for distortions from 35 shaken starts, and PBEsol relaxed its lowest 3 minima and went on from the lowest. Each functional relaxed the atoms and the lattice itself, and went on downhill wherever a vibration at Γ was unstable, alone or with a strain, whose stiffness was taken from the learned potential. So only distortions with this cell's period were tried. Force constants are by central differences: along all 117 directions in PBEsol, and along the soft and polar ones (19 in r²SCAN+rVV10 and 25 in the LDA) in the others, with PBEsol's between the rest. Optical permittivities and Born charges are by perturbation theory, which VASP doesn't have for meta-GGAs. So each permittivity that is labelled r²SCAN+rVV10 has that functional's structure and forces, but PBEsol's optical part and Born charges on that structure. For fields of 1 MV/cm, the atoms are relaxed at fixed strain under the field's forces on their zero-field Born charges, with the symmetry that the field leaves. Gaps are on a finer mesh through Γ. A hybrid's is for the r²SCAN+rVV10 structure, as PBEsol's gap there plus the hybrid's change from it on a coarse mesh. The dielectric-dependent hybrid is PBE0 with its share of exact exchange set to 1 over PBEsol's mean optical permittivity there.", "definitions": "Permittivities are relative and at fixed strain, for one domain with classical ions at 0 K, and have no part from moving walls, hopping defects or carriers. a, b and c are the conventional axes of the ideal perovskite structure, as this cell deforms them. Where it shears them, values along a, b and c are along the three perpendicular directions that lie nearest to them. A mean is a third of the trace. A numerical range is for every force constant being 0.1 eV/Å² stiffer or softer, and a permittivity is given as over a value where a direction that carries a dipole is too flat to resolve. The permittivity between two fields is the change in electric displacement over the change in field, each applied to the relaxed cell. An axis's soft mode is the lowest transverse vibration that gives at least a tenth of the ions' permittivity along it, or else the one that gives most. Where several give about a tenth, a slight change in the forces can change which that is. A negative frequency is an imaginary one. A polar distortion is one that allows a polarisation which the ions on their ideal sites wouldn't, and may be only a dopant's off-centring. Shifts are from the nearest ideal sites, less the anions' mean shift. Their polarisation has no part from the electrons, and includes that of the atoms that move around a dopant or vacancy, which isn't ferroelectricity. Space groups hold within 0.012 Å, and coordinations are Hoppe's effective ones. A cell's framework is the bonds of the cations on Ti's sites, up to 1.3 times each one's mean length. The cell counts as its phase while it keeps most of the ideal framework's bonds, gains few others, and keeps roughly its shape, so it may be tilted, distorted, or rebuilt around a dopant.", "known_errors": ["Against measurements, where the first method is judged by marks that were set beforehand. In these checks alone, a cell with any polar distortion counts as having a 1/ε of 0, since none of the measured crystals is ferroelectric.", "1/ε of titanates and KTaO₃ at room temperature, in r²SCAN+rVV10, PBEsol and the LDA: 5 values are off by a mean 46%, 61% and 32%, or with signs −43%, −61% and −12% (mark 20%). That misses. Scored again afterwards, with each polar cell's own permittivity: 5 values are off by a mean 36%, 42% and 32%, or with signs −33%, −41% and −12%.", "1/ε of rutile, titanates and BaZrO₃ under 50 K, in r²SCAN+rVV10, PBEsol and the LDA: 6 values are off by a mean 32%, 49% and 31%, or with signs −27%, −49% and −2.7% (mark 20%). That misses.", "1/ε between undoped oxides or their axes, in r²SCAN+rVV10, PBEsol and the LDA: 20 changes are off by 23%, 24% and 26% of their mean size (mark 50%); the sign is right in 20, 20 and 20 of 20 (mark 80%). That passes. Scored again afterwards, with each polar cell's own permittivity: 20 changes are off by 24%, 26% and 26% of their mean size; the sign is right in 20, 19 and 20 of 20.", "1/ε with doping or alloying, in rutile, perovskites and MgO, where Al in rutile has only a sign, in r²SCAN+rVV10, PBEsol and the LDA: 7 changes are off by 132%, 122% and 136% of their mean size (mark 50%); the sign is right in 8, 5 and 7 of 10 (mark 80%). That misses. Scored again afterwards, with each polar cell's own permittivity: 7 changes are off by 62%, 72% and 63% of their mean size; the sign is right in 8, 6 and 7 of 10.", "Whether a crystal, alloy or strained film is ferroelectric when cold, in r²SCAN+rVV10, PBEsol and the LDA: it's right in 17, 15 and 17 of 19 (mark 80%). That passes.", "SrTiO₃'s permittivity between ±1 MV/cm at room temperature, from a fit that is probably extrapolated, and which of two directions in rutile a field lowers more, in r²SCAN+rVV10, PBEsol and the LDA: 1 value is off by 39%, 54% and 17%, or with signs 39%, 54% and 17% (mark 30%); the sign is right in 1, 1 and 1 of 1 (mark 100%). That misses.", "Undoped oxides' soft modes at room temperature, in r²SCAN+rVV10, PBEsol and the LDA: 11 values are off by a mean 17%, 27% and 15%, or with signs −14%, −27% and −9% (mark 15%). That misses.", "Undoped oxides' lattice constants at room temperature, in r²SCAN+rVV10, PBEsol and the LDA: 12 values are off by a mean 0.2%, 0.3% and 1.2%, or with signs −0.2%, −0.3% and −1.2% (mark 0.5%). That passes.", "Undoped oxides' optical permittivity, which for the first method is PBEsol's on its structure, in r²SCAN+rVV10, PBEsol and the LDA: 7 values are off by a mean 15%, 16% and 15%, or with signs 15%, 16% and 15% (mark 10%). That misses.", "Undoped oxides' gaps, mostly optical ones, in HSE06, the dielectric-dependent hybrid, r²SCAN+rVV10, PBEsol and the LDA: 18 values are off by a mean 8%, 6%, 29%, 42% and 40%, or with signs −2.6%, 3.0%, −29%, −42% and −40% (mark 10%); 11 changes are off by 38%, 20%, 38%, 48% and 43% of their mean size (mark 50%); the sign is right in 10, 11, 10, 9 and 10 of 11 (mark 80%). That passes.", "Undoped SrTiO₃ is slightly ferroelectric here in r²SCAN+rVV10 and PBEsol, but not in the LDA, so a change that undoes this can raise its permittivity. The real crystal isn't polar even when cold, because of its ions' quantum motion, which is left out here.", "A ferroelectric cell's permittivity is that of one frozen domain. So a dopant or strain that makes it more polar can lower it here, and yet raise it at room temperature, by bringing the Curie point nearer. No such permittivity has a check against measurements.", "A finer k-mesh moved a soft mode's force constant by up to 0.1 eV/Å² in rutile, anatase and SrTiO₃, which is about 3% of a permittivity of 100, and 30% of one of 1,000. Equivalent axes can differ by as much. Four cases were repeated whole on finer meshes, which moved their gaps by under 1%.", "In the first 63 repeats in Quantum ESPRESSO, with other potentials, PBEsol's 1/ε differed by a median 3%. Soft crystals differed more: KTaO₃'s permittivity was about 330 here and 2,500 there, and BaO's 109 and 75.", "A doped cell is one arrangement, and not an average over them. So the arrangement, and the cell's shape, can decide the sign of a change, and of a trend with the share.", "The learned potential slightly favours polar forms. Of the first 135 cells that were searched again from another seed, two ended lower, by 1 and 4 meV per formula unit. "], "doubts": ["Some of these results are doubtful; see the notes after them."], "static_permittivity_along_a_b_c": {"r²SCAN+rVV10": [419, 346, 275], "PBEsol": [338, 321, 220], "LDA": [424, 233, 233]}, "mean_static_permittivity": {"r²SCAN+rVV10": 347, "PBEsol": 293, "LDA": 296}, "principal_static_permittivities": {"r²SCAN+rVV10": [266, 310, 463], "PBEsol": [205, 270, 402], "LDA": [216, 242, 432]}, "optical_permittivity_along_a_b_c": {"PBEsol on the r²SCAN+rVV10 structure": [6.86, 6.43, 6.4], "PBEsol": [6.84, 6.38, 6.34], "LDA": [7.01, 6.46, 6.46]}, "along a (the most polarisable axis in PBEsol)": {"static_permittivity's_numerical_range": {"r²SCAN+rVV10": [356, 560], "PBEsol": [290, 468], "LDA": [366, 510]}, "permittivity_between_fields_of_±1_MV_per_cm": {"r²SCAN+rVV10": 253, "PBEsol": 256, "LDA": 189}, "polarisation_gained_in_each_field_uC_per_cm2": {"r²SCAN+rVV10": [30.8, 13.75], "PBEsol": [31.99, 13.23], "LDA": [16.68, 16.68]}, "energy_stored_in_each_field_J_per_cm3": {"r²SCAN+rVV10": [6.11, 5.47], "PBEsol": [6.66, 5.47], "LDA": [6.25, 6.25]}}, "soft_mode_along_a_b_c_per_cm": {"r²SCAN+rVV10": [52, 52, 84], "PBEsol": [49, 49, 102], "LDA": [65, 102, 102]}, "its_share_of_the_ions'_permittivity": {"r²SCAN+rVV10": [0.21, 0.16, 0.1], "PBEsol": [0.2, 0.14, 0.11], "LDA": [0.55, 0.29, 0.29]}, "the_cell's_lowest_and_highest_optical_vibration_per_cm": {"PBEsol": [49, 843]}, "gap_eV": {"r²SCAN+rVV10": 1.84, "PBEsol": 1.58, "LDA": 1.46, "HSE06": 2.81, "dielectric-dependent hybrid": 2.75}, "dielectric-dependent_hybrid's_share_of_exact_exchange": 0.152, "space_group": {"r²SCAN+rVV10": "P1, with a polar distortion", "PBEsol": "P1, with a polar distortion", "LDA": "C2, whose arrangement is itself polar"}, "a_b_c_A": {"r²SCAN+rVV10": [3.927, 3.888, 3.89], "PBEsol": [3.926, 3.876, 3.881], "LDA": [3.893, 3.841, 3.841]}, "angles_deg": {"r²SCAN+rVV10": [90.0, 89.9, 89.9], "PBEsol": [90.0, 89.9, 89.9], "LDA": [90.0, 89.9, 89.9]}, "volume_per_formula_unit_A3": {"r²SCAN+rVV10": 59.39, "PBEsol": 59.06, "LDA": 57.43}, "mean_polar_shift_of_Ti_along_a_b_c_A": {"r²SCAN+rVV10": [-0.034, -0.016, 0.025], "PBEsol": [-0.038, -0.026, 0.039], "LDA": [0.0, -0.016, 0.016]}, "polarisation_of_the_ions'_shifts_by_formal_charges_uC_per_cm2": {"r²SCAN+rVV10": 7.1, "PBEsol": 9.6, "LDA": 4.1}, "mean_angle_at_the_anions_that_join_octahedra_deg": {"r²SCAN+rVV10": 170.3, "PBEsol": 168.7, "LDA": 168.7}, "what_explains_them_in_r²SCAN+rVV10": {"by_element": {"Sr": {"mean_bond_A": 2.732, "shortest_bond_A": 2.556, "coordination": 11.2, "largest_shift_A": 0.06, "mean_PBEsol_born_charge_along_a_b_c_e": [2.59, 2.54, 2.55]}, "La": {"mean_bond_A": 2.682, "shortest_bond_A": 2.553, "coordination": 10.9, "largest_shift_A": 0.07, "mean_PBEsol_born_charge_along_a_b_c_e": [3.86, 4.16, 4.19]}, "Ti": {"mean_bond_A": 1.956, "shortest_bond_A": 1.881, "coordination": 5.9, "largest_shift_A": 0.1, "mean_PBEsol_born_charge_along_a_b_c_e": [7.3, 6.99, 6.96]}, "O": {"largest_shift_A": 0.25, "mean_PBEsol_born_charge_along_a_b_c_e": [-3.19, -3.27, -3.26]}, "N": {"largest_shift_A": 0.1, "mean_PBEsol_born_charge_along_a_b_c_e": [-7.05, -2.65, -2.64]}}, "framework's_bonds": {"ideal": 48, "lost": 0, "new": 0}, "valence_edge": {"over_the_mean_potential_at_the_oxygen_cores_eV": 122.75, "elements'_shares": {"O": 0.55, "N": 0.34, "Ti": 0.07}}, "conduction_edge": {"over_the_mean_potential_at_the_oxygen_cores_eV": 124.59, "elements'_shares": {"Ti": 0.93}}}, "changes": {"from": "perovskite SrTiO₃, stress-free", "1000 over the mean static permittivity": {"r²SCAN+rVV10": 1.4, "PBEsol": 0.3, "LDA": 1.9, "methods_agree_on_the_sign": "too close to tell"}, "the permittivity between fields of ±1 MV/cm along the most polarisable axis": {"r²SCAN+rVV10": 14.0, "PBEsol": -11.0, "LDA": -6.0, "methods_agree_on_the_sign": "no"}, "the gap, in eV": {"r²SCAN+rVV10": -0.54, "PBEsol": -0.54, "LDA": -0.52, "HSE06": -0.68, "dielectric-dependent hybrid": -0.67, "methods_agree_on_the_sign": "yes"}}, "r²SCAN+rVV10_structure": {"cell_A": [[7.854, 0.005, 0.006], [0.005, 7.775, -0.002], [0.006, -0.002, 7.78]], "fractional_positions": {"Sr": "0.9989 0.9998 0.0007; 0.9993 0.9990 0.5014; 0.9986 0.4990 0.0019; 0.4985 0.0038 0.9967; 0.5004 0.0038 0.5057; 0.4967 0.4949 0.9971; 0.4985 0.4960 0.5046", "La": "0.9985 0.4959 0.5050", "Ti": "0.2491 0.2472 0.2501; 0.2396 0.2482 0.7513; 0.2468 0.7483 0.2505; 0.2496 0.7495 0.7531; 0.7461 0.2475 0.2514; 0.7548 0.2487 0.7533; 0.7441 0.7501 0.2527; 0.7464 0.7499 0.7537", "O": "0.2489 0.2260 0.0023; 0.0018 0.2481 0.2566; 0.2575 0.0006 0.2760; 0.2524 0.2814 0.4965; 0.2481 0.9977 0.7235; 0.2546 0.7757 0.9994; 0.0023 0.7550 0.2460; 0.2441 0.5016 0.2257; 0.2413 0.7204 0.4985; 0.0010 0.7410 0.7499; 0.2569 0.5037 0.7721; 0.7524 0.2764 0.0017; 0.5015 0.2576 0.2467; 0.7469 0.0002 0.2238; 0.7471 0.2275 0.4959; 0.5022 0.2472 0.7508; 0.7548 0.9976 0.7736; 0.7468 0.7236 0.9989; 0.5021 0.7438 0.2544; 0.7633 0.5011 0.2790; 0.7580 0.7737 0.4979; 0.5013 0.7547 0.7434; 0.7480 0.5032 0.7179", "N": "0.0006 0.2609 0.7404"}}, "notes_on_the_results": {"doubts": ["In r²SCAN+rVV10 and PBEsol a vibration that carries a dipole is so soft that the static permittivity along a (the most polarisable axis in PBEsol) is uncertain by more than 20%.", "The cell has a polar distortion in r²SCAN+rVV10 and PBEsol but not in the LDA, so their static permittivities may lie on opposite sides of a polar instability.", "In r²SCAN+rVV10 and PBEsol a field of 1 MV/cm seems to switch the cell to another polarisation or form, which may even lie slightly lower, so the permittivity between the fields includes that jump, and may not be reversible.", "In r²SCAN+rVV10, PBEsol and the LDA the cell is polar, so its permittivity may be a frozen ferroelectric's, and far from that at room temperature."]}, "run_times": ["a search with the learned potential PET-MAD (40 atoms): 406 s on 16 vCPUs (AMD EPYC).", "PBEsol relaxation in VASP, 5 runs (40 atoms): 443 to 1,211 s each on 32 vCPUs (AMD EPYC, Intel Xeon).", "PBEsol forces on displaced atoms in VASP, 13 runs (40 atoms): 1,177 to 2,490 s each on 32 vCPUs (AMD EPYC, Intel Xeon).", "r²SCAN+rVV10 relaxation in VASP, 2 runs (40 atoms): 779 to 2,242 s each on 32 vCPUs (AMD EPYC, Intel Xeon).", "PBEsol permittivity and Born charges by perturbation theory in VASP, 2 runs (40 atoms): 1,871 to 2,657 s each on 32 vCPUs (Intel Xeon).", "r²SCAN+rVV10 forces on displaced atoms in VASP, 7 runs (40 atoms): 855 to 1,503 s each on 32 vCPUs (AMD EPYC).", "r²SCAN+rVV10 relaxation under constant forces in VASP, 6 runs (40 atoms): 942 to 1,919 s each on 32 vCPUs (AMD EPYC, Intel Xeon).", "r²SCAN+rVV10 levels on a fine mesh in VASP (40 atoms): 994 s on 32 vCPUs (AMD EPYC).", "PBEsol relaxation under constant forces in VASP, 2 runs (40 atoms): 495 to 979 s each on 32 vCPUs (Intel Xeon).", "PBEsol levels on a fine mesh in VASP, 2 runs (40 atoms): 778 to 875 s each on 32 vCPUs (AMD EPYC).", "LDA relaxation in VASP (40 atoms): 1,108 s on 32 vCPUs (Intel Xeon).", "LDA forces on displaced atoms in VASP, 4 runs (40 atoms): 332 to 1,180 s each on 32 vCPUs (AMD EPYC, Intel Xeon).", "LDA permittivity and Born charges by perturbation theory in VASP (40 atoms): 2,889 s on 32 vCPUs (AMD EPYC).", "LDA relaxation under constant forces in VASP (40 atoms): 549 s on 32 vCPUs (Intel Xeon).", "LDA levels on a fine mesh in VASP (40 atoms): 669 s on 32 vCPUs (AMD EPYC).", "HSE06 single point in VASP (40 atoms): 1,125 s on 32 vCPUs (AMD EPYC).", "dielectric-dependent hybrid single point in VASP (40 atoms): 1,221 s on 32 vCPUs (AMD EPYC)."]}